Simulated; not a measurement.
{"formula": "BaWO4", "space_group": "I4_1/a", "property": "the elastic constants, and the bulk, shear and Young's moduli", "method": {"name": "small strains, starting from the crystal as relaxed in rev-vdW-DF2", "program": "VASP 6.6.1", "run_in": "rev-vdW-DF2", "as_run": ["VASP strained the relaxed crystal, in rev-vdW-DF2."], "in_general": "The cell is strained slightly along each independent direction, its atoms are relaxed, and the elastic constants are read from the stresses, in the ground state's own method and magnetic order. The moduli are Hill's means for a dense polycrystal at 0 K. They say how a perfect crystal gives at first, and nothing of when it yields or breaks. Our DFT code, VASP or ABINIT gives the forces and stresses, and our own scripts fit the constants to them. Outside our DFT code they also relax the atoms, and they correct VASP's stress for its cutoff."}, "notes": ["VASP strained the relaxed crystal, in rev-vdW-DF2."], "structure": {"origin_choice": 2, "cell": {"a": 5.635, "c": 12.69}, "sites": [["Ba", "4a", 0, 0.25, 0.125], ["W", "4b", 0, 0.25, 0.625], ["O", "16f", 0.1266, 0.0178, 0.704]], "relaxed_in": "rev-vdW-DF2", "starting_structure": "a calculated one from the Materials Project"}, "values": {"bulk_modulus_in_GPa": 62, "shear_modulus_in_GPa": 26, "Young's_modulus_in_GPa": 68}, "notes_on_the_results": {"notes": ["Elastic constants in GPa (atoms relaxed under strains of about 1%, x along a and y in the plane of a and b): C₁₁ = 97.4, C₁₂ = 56.7, C₁₃ = 43.1, C₃₃ = 83.5, C₄₄ = 28.2, C₆₆ = 36.3, C₁₆ = −11.3.", "A polycrystal, by Hill's mean: bulk modulus 62.1 GPa, shear modulus 26.0 GPa, Young's modulus 68.4 GPa, Poisson's ratio 0.32."]}, "run_times": {"this_calculation": ["The learned potential PET-OMat, finite-difference Hessian to precondition DFT's relaxation, 5 runs (12 atoms): 10 to 11 s each on 4 vCPUs (AMD EPYC), summing to 54 s.", "VASP, rev-vdW-DF2 relaxation in a fixed cell for the elastic constants, 5 runs (12 atoms, 5×5×5 k-mesh): from 2.0 min (2 steps) to 20 min (6 steps) on 16 vCPUs, summing to 49 min.", "Together these used 13 vCPU-hours."]}}